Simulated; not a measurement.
{"formula": "ZrMoSi", "space_group": "Pnma", "property": "surface energy and work function", "of": {"face": "(0 0 1)", "termination": "Zr, with Si at 0.25 Å beneath it as cut"}, "method": {"name": "r²SCAN on a slab", "program": "dft", "known_error": "In our r²SCAN tests, work functions were 0.2 eV too low on average and up to 0.7 (37 faces of 16 crystals), and five elements' mean surface energies within 21% of measurement; compounds' are untested."}, "notes": ["The surface stress is rough: in our test on one face of a metal, it went from 0.8 to 1.9 N/m with the mesh and the thickness.", "The cut breaks 24.4 Zr–Mo (3.09 to 3.29 Å), 16.3 Zr–Si (2.76 Å) and 8.1 Mo–Si (2.63 Å) bonds per nm², for the two new faces together.", "The slab is bare and stoichiometric. A learned potential (PET-OMat) chose its cut and starting positions, from which r²SCAN relaxed it. A reconstruction may have been missed, and no other thickness was tried."], "structure": {"cell": {"a": 6.979, "b": 3.527, "c": 8.219}, "sites": [["Zr", "4c", 0.0432, 0.25, 0.1679], ["Mo", "4c", 0.131, 0.25, 0.561], ["Si", "4c", 0.257, 0.25, 0.8631]], "relaxed_in": "r²SCAN", "starting_structure": "a calculated one from the Materials Project", "slab": {"atoms": 24, "thickness_A": 16.4, "surface_cell": {"a": 3.53, "b": 6.98, "gamma": 90.0}}}, "values": {"surface_energy_J_per_m2": 2.53, "work_function_eV": 4.09, "tensile_surface_stress_averaged_over_directions_N_per_m": 2.6, "outer_atoms_move_out_from_slab_middle_A": {"Zr": -0.13}}, "ground_state": {"method": "r²SCAN", "program": "dft", "energy_above_hull_meV_per_atom": 0, "magnetic_order": "none"}, "run_times": {"this_property": ["The learned potential PET-OMat, first guess at the structure, which DFT may not use (12 atoms): 9 s on 4 vCPUs (Intel Xeon).", "The learned potential PET-OMat, screening and relaxations of candidate slabs, 4 runs (at most 112 atoms): from 25 s (1 face) to 2.9 min (14 faces) on 16 vCPUs, summing to 4.4 min.", "r²SCAN relaxation in a fixed cell, 3 runs (24 atoms, cell with vacuum): from 28 s (44 k-points, 5 steps) to 57 s (66 k-points, 5 steps) on 16 vCPUs (AMD EPYC), summing to 2.1 min.", "r²SCAN single point, 4 runs: from 15 s (12 atoms, 1,120 k-points) to 53 s (24 atoms, 128 k-points, cell with vacuum) on 16 vCPUs (AMD EPYC), summing to 2.4 min.", "r²SCAN single point, 2 runs (12 atoms): 58 s (1,024 k-points) and 3.4 min (1,248 k-points) on 4 vCPUs (Intel Xeon).", "Together these used 2.7 vCPU-hours.", "These runs were for 3 cuts of its faces together."]}}